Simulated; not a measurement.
{"material": "P4/mcc TaTe₄(100) on Pnma Pd₃B(110)", "family": "joints between two conductors", "design": {"substrate": "Pd3B", "film": "TaTe4", "fit": 1}, "method": "One abrupt interface between two stoichiometric slabs in vacuum, at 0 K, with the film strained to the substrate. Indices are on the axes of each space group's standard setting. Each crystal was relaxed beforehand in r²SCAN+rVV10 in VASP. The learned potential PET-MAD ranked its faces and endings, and with D3 chose the arrangement, and but for magnetic metals and some other magnets set the film's thinning and inner displacements and each slab's far face, which DFT holds as they are. r²SCAN+rVV10 in our DFT code (PAW, 480 eV, dipole correction) relaxed up to 6 Å on each side of the interface, and the same atoms of each slab alone, for up to three pairs of endings. The values are those of the pair with the highest work of separation less the cost of its two cuts, which is the potential's less what the bare slabs gain in DFT.", "check_against_measurements": {"summary": "The works were compared with published values for 30 pairs. The 6 pairs of solid elements, whose values rest on estimated surface energies, were 0.27 J/m² off (root mean square), but the 24 of a metal on a carbide, nitride or boride, mostly measured as liquid drops and then raised by 28% (the median by which the solid metals' calculated surface energies exceed their liquids' measured surface tensions), were 1.3 J/m² too high on average, and their differences hardly beat predicting none (1.15 against 1.26 J/m²). The work functions of 41 faces, nearly all of elements, were 0.31 eV off, and 0.11 eV too low on average. Works between other compounds, and the distance, are unchecked. About a fifth of the library was added after this comparison: most of its magnets, ordered alloys and semimetals, every crystal of over 24 atoms, and those with Pr, Nd or a noble gas.", "properties": {"work of separation": {"bar": "missed, with an error in a change of 1.18 J/m², against a bar of 0.45 and 1.44 for predicting no change", "least_change_taken_as_resolved": "1.45 J/m²"}, "contact potential": {"bar": "missed, with an error in a change of 0.41 eV, against a bar of 0.30 and 0.82 for predicting no change", "least_change_taken_as_resolved": "0.45 eV"}}}, "warnings": ["Nothing tests how far the two crystals would react in time, or whether this interface could be grown. Other faces, endings or oxygen contents can give very different values."], "substrate": {"formula": "Pd3B", "space_group": "Pnma", "lattice_lengths_A": [5.474, 7.608, 4.852], "face": "(110)", "cells_in_the_ending": 1, "outer_planes_before_relaxing": "PdB, Pd₃ at 0.6 Å, Pd at 0.8 Å, PdB at 1.2 Å", "on_the_relaxed_bare_face": "each element's outermost atom lies at a depth of 0.0 Å for Pd and 0.3 Å for B", "bare_work_function_eV": 4.96}, "film": {"formula": "TaTe4", "space_group": "P4/mcc", "lattice_lengths_A": [6.552, 6.552, 6.866], "face": "(100)", "cells_in_the_ending": 1, "outer_planes_before_relaxing": "Te₂, Te₂ at 1.2 Å, Ta₂ at 2.1 Å", "on_the_relaxed_bare_face": "each element's outermost atom lies at a depth of 0.0 Å for Te and 2.2 Å for Ta", "note": "The lattice lengths are the unstrained crystal's, and the bare levels the strained film's.", "bare_work_function_eV": 4.85}, "fit": "2 cells of TaTe₄(100) on 2 of Pd₃B(110), with [01-1] along [1-10], in 90.9 Å² and 136 atoms; the film is strained by +3.5% and −2.3% in the plane and −0.4% along its normal", "values": {"work_of_separation_J_per_m2": 1.52, "shortest_distance_across_A": 2.64, "contact_potential_eV": -0.11}, "standard_errors": {"work_of_separation_J_per_m2": 0.05, "contact_potential_eV": 0.13, "shortest_distance_across_A": 0.13}, "definitions": {"work_of_separation_J_per_m2": "The energy to part the interface into two relaxed slabs, with the film still strained.", "shortest_distance_across_A": "The shortest distance between an atom of the substrate and one of the film.", "contact_potential_eV": "The film's work function less the substrate's, on the bare faces that join.", "standard_errors": "Rough allowances for tied endings, a field in a slab, charge in r²SCAN's bands or a semimetal's gap on the k-mesh. They aren't statistical, and leave out the method's own error."}, "search": ["the learned potential PET-MAD, with D3's dispersion, relaxed 48 placings of 3 pairs of endings, and has a work of separation of 1.59 J/m² for this one", "Pd₃B ends, before relaxing and in one cell of its face, in PdB, Pd₃ at 0.6 Å, Pd at 0.8 Å, PdB at 1.2 Å", "TaTe₄ ends, before relaxing and in one cell of its face, in Te₂, Te₂ at 1.2 Å, Ta₂ at 2.1 Å"], "other_endings": ["in the same DFT with Pd₃B ending in Pd, PdB at 1.0 Å, Pd₃ at 1.5 Å, Pd at 1.8 Å, which ranks 0.03 J/m² behind: contact potential +0.14 eV and work of separation 1.62 J/m², with a bare work function of 4.70 eV for Pd₃B and Te–B nearest across (its joined cell's furthest atom, of Te, moved 0.74 Å)", "in the same DFT with Pd₃B ending in B, Pd₃ at 0.4 Å, Pd at 0.7 Å, PdB at 1.1 Å, which ranks 0.23 J/m² behind: contact potential −0.07 eV and work of separation 1.41 J/m², with a bare work function of 4.92 eV for Pd₃B and Te–B nearest across (its joined cell's furthest atom, of B, moved 0.80 Å)", "another pair of endings ties with the first, in this ranking or in the potential's alone, so its values could have come first"], "bonding": "shortest distance across 2.64 Å (Te–B, the film's atom first); contacts within 1.17 times their covalent radii and 0.7 Å of both atoms' shortest: Te–Pd 19.8 per nm² at 2.64–2.94 Å", "structure": {"cell_A": [[0.0, 9.373, 0.0], [-9.703, 0.0, 0.0], [0.0, 0.0, 38.4]], "symbols": "Pd B Pd Pd Pd Pd B Pd Pd B Pd Pd Pd Pd B Pd Pd B Pd Pd Pd Pd B Pd Pd B Pd Pd Pd Pd B Pd Pd B Pd Pd Pd Pd B Pd Pd B Pd Pd Pd Pd B Pd Pd B Pd Pd Pd Pd B Pd Pd B Pd Pd Pd Pd B Pd Pd B Pd Pd Pd Pd B Pd Pd B Pd Pd Pd Pd B Pd Pd B Pd Pd Pd Pd B Pd Pd B Pd Pd Pd Pd B Pd Te Te Te Te Ta Ta Te Te Te Te Te Te Te Te Ta Ta Te Te Te Te Te Te Te Te Ta Ta Te Te Te Te Te Te Te Te Ta Ta Te Te Te Te", "substrate_atoms": 96, "positions_from_the_learned_potential_A": [[-3.87, 3.73, 6.98], [-2.71, 2.16, 7.32], [-3.24, 6.48, 7.43], [-0.8, 8.05, 7.57], [-3.24, 0.14, 7.55], [-0.75, 1.64, 7.68], [-0.27, 6.13, 8.08], [-1.47, 4.35, 8.1], [-3.3, 2.29, 9.26], [-4.51, 0.46, 9.24], [-4.05, 4.95, 9.63], [-1.56, 6.51, 9.78], [-3.97, 7.85, 9.77], [-1.63, 0.03, 9.93], [-2.07, 4.48, 10.21], [-0.86, 2.72, 10.42], [-4.0, 0.68, 11.37], [-2.74, 8.28, 11.5], [-3.19, 3.39, 11.85], [-0.85, 4.93, 11.98], [-3.27, 6.26, 11.99], [-0.76, 7.82, 12.16], [-0.31, 2.89, 12.49], [-1.58, 1.12, 12.62], [-3.27, 8.47, 13.58], [-4.54, 6.7, 13.71], [-4.09, 1.77, 14.04], [-1.57, 3.33, 14.21], [-4.01, 4.64, 14.22], [-1.65, 6.19, 14.35], [-2.13, 1.31, 14.66], [-0.87, 8.88, 14.8], [-3.94, 6.86, 15.77], [-2.79, 5.04, 15.92], [-3.21, 0.19, 16.24], [-0.79, 1.67, 16.38], [-3.2, 3.01, 16.48], [-0.79, 4.7, 16.63], [-0.28, 9.03, 16.87], [-1.55, 7.29, 17.0], [-3.36, 5.2, 18.04], [-4.65, 3.34, 17.98], [-3.95, 7.93, 18.42], [-1.62, 0.23, 18.63], [-4.05, 1.57, 18.82], [-1.61, 3.06, 19.05], [-1.89, 7.63, 18.95], [-1.09, 5.92, 19.65], [-8.72, 3.73, 6.98], [-7.56, 2.16, 7.32], [-8.09, 6.48, 7.43], [-5.65, 8.05, 7.57], [-8.09, 0.14, 7.55], [-5.6, 1.64, 7.68], [-5.12, 6.13, 8.08], [-6.32, 4.35, 8.1], [-8.15, 2.29, 9.26], [-9.36, 0.46, 9.24], [-8.9, 4.95, 9.63], [-6.41, 6.51, 9.78], [-8.83, 7.85, 9.77], [-6.48, 0.03, 9.93], [-6.92, 4.48, 10.21], [-5.72, 2.72, 10.42], [-8.85, 0.68, 11.37], [-7.59, 8.28, 11.5], [-8.04, 3.39, 11.85], [-5.7, 4.93, 11.98], [-8.12, 6.26, 11.99], [-5.61, 7.82, 12.16], [-5.17, 2.89, 12.49], [-6.43, 1.12, 12.62], [-8.12, 8.47, 13.58], [-9.39, 6.7, 13.71], [-8.94, 1.77, 14.04], [-6.42, 3.32, 14.22], [-8.85, 4.68, 14.23], [-6.51, 6.2, 14.35], [-6.96, 1.34, 14.74], [-5.7, 8.95, 14.82], [-8.85, 6.92, 15.81], [-7.6, 5.17, 15.98], [-8.0, 0.17, 16.31], [-5.7, 1.72, 16.56], [-8.08, 3.16, 16.45], [-5.62, 4.61, 16.61], [-5.18, 9.08, 16.92], [-6.34, 7.26, 16.9], [-8.17, 5.41, 18.1], [-0.09, 3.12, 17.68], [-9.1, 8.01, 18.64], [-6.43, 9.25, 18.76], [-8.74, 1.59, 18.61], [-6.4, 3.14, 19.05], [-7.21, 7.21, 18.72], [-5.79, 5.99, 19.44], [-7.21, 1.59, 31.42], [-5.62, 7.77, 31.42], [-4.26, 4.36, 30.31], [-8.56, 5.02, 30.31], [-6.42, 0.0, 29.2], [-3.99, 7.03, 29.21], [-6.09, 2.74, 28.35], [-6.74, 6.63, 28.36], [-3.5, 5.11, 27.1], [-9.34, 4.25, 27.1], [-6.9, 1.88, 24.99], [-5.91, 7.45, 25.05], [-4.3, 4.3, 23.89], [-8.66, 4.96, 23.65], [-6.38, 9.32, 22.92], [-3.96, 7.01, 22.96], [-6.13, 2.64, 21.8], [-6.59, 6.63, 21.93], [-3.44, 5.15, 20.77], [-8.93, 3.81, 20.19], [-2.36, 6.28, 31.42], [-0.77, 3.09, 31.42], [-9.11, 9.04, 30.31], [-3.71, 0.33, 30.31], [-1.57, 4.69, 29.2], [-8.84, 2.34, 29.21], [-1.24, 7.43, 28.35], [-1.89, 1.94, 28.36], [-8.35, 0.43, 27.1], [-4.48, 8.93, 27.1], [-2.09, 6.57, 25.09], [-1.01, 2.77, 24.99], [-9.11, 9.01, 23.87], [-3.68, 0.35, 23.73], [-1.69, 4.72, 22.97], [-8.79, 2.3, 22.85], [-1.27, 7.32, 21.93], [-1.69, 2.16, 21.71], [-8.29, 0.21, 20.8], [-4.46, 8.99, 20.78]], "relaxed_positions_A": [[-3.87, 3.73, 6.98], [-2.71, 2.16, 7.32], [-3.24, 6.48, 7.43], [-0.8, 8.05, 7.57], [-3.24, 0.14, 7.55], [-0.75, 1.64, 7.68], [-0.27, 6.13, 8.08], [-1.47, 4.35, 8.1], [-3.3, 2.29, 9.26], [-4.51, 0.46, 9.24], [-4.05, 4.95, 9.63], [-1.56, 6.51, 9.78], [-3.97, 7.85, 9.77], [-1.63, 0.03, 9.93], [-2.07, 4.48, 10.21], [-0.86, 2.72, 10.42], [-4.0, 0.68, 11.37], [-2.74, 8.28, 11.5], [-3.19, 3.39, 11.85], [-0.85, 4.93, 11.98], [-3.27, 6.26, 11.99], [-0.76, 7.82, 12.16], [-0.31, 2.89, 12.49], [-1.58, 1.12, 12.62], [-3.27, 8.47, 13.58], [-4.54, 6.7, 13.71], [-4.09, 1.77, 14.04], [-1.58, 3.33, 14.2], [-4.02, 4.64, 14.22], [-1.66, 6.2, 14.35], [-2.14, 1.29, 14.67], [-0.85, 8.89, 14.81], [-3.95, 6.85, 15.77], [-2.8, 5.05, 15.94], [-3.2, 0.17, 16.24], [-0.78, 1.7, 16.38], [-3.22, 3.0, 16.48], [-0.82, 4.67, 16.6], [-0.3, 9.06, 16.88], [-1.56, 7.29, 17.0], [-3.38, 5.19, 18.06], [-4.62, 3.37, 18.01], [-3.96, 7.92, 18.46], [-1.64, 0.28, 18.61], [-4.06, 1.56, 18.82], [-1.64, 3.11, 19.07], [-1.89, 7.68, 18.93], [-1.12, 5.97, 19.67], [-8.72, 3.73, 6.98], [-7.56, 2.16, 7.32], [-8.09, 6.48, 7.43], [-5.65, 8.05, 7.57], [-8.09, 0.14, 7.55], [-5.6, 1.64, 7.68], [-5.12, 6.13, 8.08], [-6.32, 4.35, 8.1], [-8.15, 2.29, 9.26], [-9.36, 0.46, 9.24], [-8.9, 4.95, 9.63], [-6.41, 6.51, 9.78], [-8.83, 7.85, 9.77], [-6.48, 0.03, 9.93], [-6.92, 4.48, 10.21], [-5.72, 2.72, 10.42], [-8.85, 0.68, 11.37], [-7.59, 8.28, 11.5], [-8.04, 3.39, 11.85], [-5.7, 4.93, 11.98], [-8.12, 6.26, 11.99], [-5.61, 7.82, 12.16], [-5.17, 2.89, 12.49], [-6.43, 1.12, 12.62], [-8.12, 8.47, 13.58], [-9.39, 6.7, 13.71], [-8.94, 1.77, 14.04], [-6.43, 3.31, 14.21], [-8.87, 4.67, 14.24], [-6.51, 6.21, 14.35], [-6.96, 1.3, 14.74], [-5.69, 8.92, 14.83], [-8.85, 6.9, 15.8], [-7.59, 5.16, 15.96], [-8.01, 0.16, 16.3], [-5.69, 1.7, 16.53], [-8.07, 3.16, 16.48], [-5.62, 4.59, 16.59], [-5.17, 9.05, 16.93], [-6.34, 7.23, 16.93], [-8.24, 5.43, 18.08], [-0.07, 3.15, 17.73], [-9.15, 8.06, 18.66], [-6.44, 9.26, 18.73], [-8.75, 1.58, 18.62], [-6.4, 3.14, 19.02], [-7.26, 7.22, 18.72], [-5.84, 6.02, 19.48], [-7.22, 1.57, 31.61], [-5.63, 7.75, 31.6], [-4.27, 4.34, 30.49], [-8.57, 5.0, 30.49], [-6.43, -0.02, 29.39], [-4.0, 7.01, 29.4], [-6.1, 2.72, 28.54], [-6.75, 6.61, 28.55], [-3.51, 5.09, 27.29], [-9.34, 4.23, 27.29], [-6.9, 1.76, 25.13], [-5.88, 7.45, 25.16], [-4.44, 4.31, 23.94], [-8.76, 4.8, 23.63], [-6.35, 9.25, 22.99], [-4.05, 7.07, 23.0], [-6.07, 2.62, 21.9], [-6.7, 6.56, 22.01], [-3.48, 5.17, 20.77], [-8.93, 3.84, 20.13], [-2.37, 6.26, 31.61], [-0.78, 3.07, 31.6], [-9.12, 9.02, 30.49], [-3.72, 0.31, 30.49], [-1.57, 4.67, 29.39], [-8.85, 2.32, 29.4], [-1.25, 7.41, 28.54], [-1.9, 1.92, 28.55], [-8.36, 0.41, 27.29], [-4.49, 8.91, 27.29], [-2.19, 6.58, 25.19], [-0.93, 2.87, 24.96], [-9.11, 8.86, 23.98], [-3.65, 0.38, 23.8], [-1.88, 4.84, 23.02], [-8.62, 2.03, 22.94], [-1.26, 7.37, 22.03], [-1.61, 2.22, 21.83], [-8.26, 0.2, 20.82], [-4.49, 8.99, 20.83]], "largest_force_eV_per_A": 0.061}, "run_times": ["structure search with the learned potential PET-MAD and D3 (136 atoms): 510 s on 16 vCPUs (AMD EPYC).", "r²SCAN+rVV10 relaxation of a slab in our DFT code, 7 runs (40 to 136 atoms): 119 to 1,269 s each on 16 vCPUs (Intel Xeon).", "r²SCAN+rVV10 single point of a slab in our DFT code, 7 runs (40 to 136 atoms): 57 to 866 s each on 16 vCPUs (Intel Xeon)."]}